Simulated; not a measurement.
{"formula": "K2Ag2ThTe4", "space_group": "C2/m", "property": "refractive index and optical absorption", "method": {"name": "r²SCAN+rVV10 by independent particles, moved to HSE06's gap, without excitons, local fields, phonons or spin–orbit coupling", "program": "dft", "known_error": "In our tests on 54 crystals with direct gaps over 1.2 eV, it missed the refractive index measured below the gap by 3% on average, while Abbe numbers were about a quarter too high, and absorption near the edge was often only half the measured."}, "notes": ["If p, d or f levels of Te form a band edge, spin–orbit coupling mixes them, which can brighten a weak or forbidden transition, though not one that parity forbids, and can shrink the spread between polarisations.", "The onsets share the error of HSE06's gap. In our tests on 80 compounds of Cu or Ag, HSE06 missed the measured gap by 0.35 eV on average, and was usually too narrow.", "The remaining notes are on the crystal's structure and ground state.", "r²SCAN+rVV10 puts Cu's and Ag's filled d levels too high, so such a compound's gap is typically 0.6 to 1.1 eV too narrow, and can close."], "caution": "Some of these results are doubtful; see the notes after them.", "structure": {"cell": {"a": 16.289, "b": 4.507, "c": 8.445, "beta": 110.47}, "sites": [["K", "4i", 0.1345, 0, 0.5722], ["Ag", "4i", 0.3143, 0, 0.007], ["Th", "2a", 0, 0, 0], ["Te", "4i", 0.2012, 0, 0.2083], ["Te", "4i", 0.4859, 0, 0.2498]], "relaxed_in": "r²SCAN+rVV10", "starting_structure": "a calculated one from the Alexandria database"}, "values": {"refractive_index_at_long_wavelengths": 2.68, "electronic_permittivity": 7.2, "refractive_index_at_589_nm": 3.13, "refractive_index_at_589_nm_by_polarisation": {"at 33° from c": 2.96, "at 13° from a": 3.2, "along b": 3.24}, "birefringence_at_long_wavelengths": 0.129, "birefringence_at_589_nm": 0.275, "abbe_number": null, "onset_of_direct_absorption_at_1_per_μm_eV": 1.96, "onset_above_band_gap_eV": 0.84, "onset_of_direct_absorption_at_10_per_μm_eV": 2.67, "direct_absorption_at_589_nm_per_μm": 1.7, "efficiency_of_an_ideal_solar_cell_0.5_μm_thick_by_direct_absorption_percent": 13.1}, "ground_state": {"method": "r²SCAN+rVV10", "program": "dft", "energy_above_hull_meV_per_atom": 0, "magnetic_order": "none"}, "notes_on_the_results": {"notes": ["Every transition is moved up by 0.24 eV, which makes the least direct gap 1.12 eV, as in HSE06. That is also its band gap.", "The transition across r²SCAN+rVV10's least direct gap, at Γ, is forbidden or nearly so: its Kane energy 2|p|²/m is under 0.01 eV. The first transition at that point whose mean Kane energy is 1 eV or more lies 1.17 eV higher.", "Direct absorption that is under 1 per μm, but can still matter in a thick piece, begins at the least direct gap of 1.12 eV.", "Some polarisation reaches 1 per μm at 1.89 eV, and at 2.11 eV all of them do, a spread of 0.22 eV. The first polarisation lies at 8° from a and the last at 6° from a, 2° apart.", "Up to 8 eV, the mean ε₂, smoothed by 0.1 eV, has peaks of 10 at 3.3 eV and 9.7 at 5.6 eV.", "Light of 589 nm lies above the direct gap, so the index there is the real part of a complex one, which we haven't tested and which can change fast with the wavelength. The mean index rises by 0.3562 from 656 to 486 nm, for an Abbe number of 6.0, which doesn't count, since the crystal absorbs at or near those wavelengths.", "Sunlight (AM1.5G) offers 43.7 mA/cm² above the band gap of 1.12 eV, of which a film 500 nm thick on a mirror, with no reflection at its front, absorbs 17.7. With only the radiative loss of a perfect absorber with that gap, a film's efficiency would be 13.1%.", "Spin–orbit coupling, which is left out, narrows the least direct gap by 0.08 eV, and may move the onsets by as much."]}, "run_times": {"this_property": ["HSE06 single point with band energies (9 atoms, 72 k-points, bands at 2 k-points): 57 s on 16 vCPUs (Intel Xeon).", "HSE06 single point (9 atoms, 72 k-points): 48 s on 16 vCPUs (Intel Xeon).", "r²SCAN+rVV10 single point with independent-particle optics (9 atoms, 135 k-points, 129 bands, k·p interpolation between the k-points): 1.9 min on 4 vCPUs (Intel Xeon).", "r²SCAN+rVV10 single point with independent-particle optics (9 atoms, 135 k-points, 1 k-point for the optics, 28 empty bands): 84 s on 4 vCPUs (Intel Xeon).", "Together these used 41 vCPU-minutes."]}}